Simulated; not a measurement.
{"formula": "K3Sb2Cl9", "space_group": "P-3m1", "property": "electric field gradients and quadrupole couplings", "method": {"name": "r²SCAN+rVV10", "program": "dft", "known_error": "In our tests on 74 crystals, 83 quadrupole couplings of various elements lay typically 10% from the measured ones, and within 25% four times in five, though small ones can be far off."}, "notes": ["The gradients are for atoms at rest. Vzz is the tensor's principal value of largest size. A coupling is the size of eQVzz/h, for the isotope's tabulated quadrupole moment Q (Stone, IAEA, INDC(NDS)-0833, 2021). A site's number counts its element's sites in the structure's order.", "Spin–orbit coupling is left out, which can move the gradients at and beside Sb. In our tests it moved some heavy elements' by next to nothing, and Bi's in Bi₂Se₃ by over half.", "The remaining notes are on the crystal's structure and ground state.", "The gap of a halide in r²SCAN+rVV10 is typically 25 to 35% too narrow, by our tests.", "With spin–orbit coupling a gap in r²SCAN+rVV10 is usually too narrow, so it needn't be nearer the real one than the gap without."], "caution": "The crystal's structure or ground state is in some doubt; see the notes after the results.", "structure": {"cell": {"a": 7.291, "c": 9.137}, "sites": [["K", "1a", 0, 0, 0], ["K", "2d", "1/3", "2/3", 0.349], ["Sb", "2d", "1/3", "2/3", 0.8065], ["Cl", "3e", 0.5, 0, 0], ["Cl", "6i", 0.1674, 0.8326, 0.6559]], "relaxed_in": "r²SCAN+rVV10", "starting_structure": "a calculated one from the Open Quantum Materials Database"}, "values": {"sites": {"K1": {"Vzz_1e21_V_per_m2": 0.156, "asymmetry": 0.0, "isotope": "39K", "quadrupole_coupling_size_MHz": 0.228, "highest_NQR_line_MHz": 0.114}, "K2": {"Vzz_1e21_V_per_m2": 0.107, "asymmetry": 0.0, "isotope": "39K", "quadrupole_coupling_size_MHz": 0.155, "highest_NQR_line_MHz": 0.078}, "Sb": {"Vzz_1e21_V_per_m2": -4.76, "asymmetry": 0.0, "isotope": "121Sb", "quadrupole_coupling_size_MHz": 62.5, "highest_NQR_line_MHz": 18.8}, "Cl1": {"Vzz_1e21_V_per_m2": 11.2, "asymmetry": 0.11, "Vzz_axis": "towards a neighbouring Sb", "isotope": "35Cl", "quadrupole_coupling_size_MHz": 22.2, "highest_NQR_line_MHz": 11.1}, "Cl2": {"Vzz_1e21_V_per_m2": 12.1, "asymmetry": 0.01, "Vzz_axis": "towards a neighbouring Sb", "isotope": "35Cl", "quadrupole_coupling_size_MHz": 23.9, "highest_NQR_line_MHz": 12.0}}}, "ground_state": {"method": "r²SCAN+rVV10", "program": "dft", "energy_above_hull_meV_per_atom": 55, "magnetic_order": "none"}, "notes_on_the_results": {"notes": ["By Löwdin's projections, Cl1's p orbital along the axis of Vzz holds 1.68 electrons, and the two across it 1.94 each on average; Cl2's p orbital along the axis of Vzz holds 1.65 electrons, and the two across it 1.93 each on average. These counts move charge from anions to cations, so they compare only between sites with like neighbours, and to about 0.03 electron. In our tests such counts followed large changes of a gradient, but not always those of about 10%.", "The remaining notes are on the crystal's structure and ground state.", "Another structure of this formula, one built by analogy in space group P321, lies 10 meV per atom below the crystal."]}, "run_times": {"this_property": ["r²SCAN+rVV10 single point with electric field gradients (14 atoms, 100 k-points): 14 s on 4 vCPUs (AMD EPYC).", "r²SCAN+rVV10 single point (14 atoms, 100 k-points): 27 s on 4 vCPUs (Intel Xeon).", "Together these used 2.7 vCPU-minutes."]}}